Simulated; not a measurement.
{"formula": "Nb2Ru5Ge", "space_group": "Pbam", "property": "plasma frequency and Fermi velocity", "method": {"name": "r²SCAN", "program": "The DFT code and BoltzTraP2 26.3.1", "known_error": "In our tests on 28 metals, its plasma frequencies missed the measured ones by 13% in the median and were mostly too high, most of all in the magnets Fe and FeSn, at 1.7 and 2.6 times the measured."}, "notes": ["BoltzTraP2 interpolated the bands from 396 irreducible k-points. The sums over the Fermi surface are at 300 K, without spin–orbit coupling. The plasma frequency is Drude's, unscreened. All electrons are taken to have one mean free path λ, which isn't calculated. Correlations that make electrons heavier are left out."], "values": {"plasma_frequency_eV": 3.42, "rms_fermi_velocity_1e5_m_per_s": 3.14, "resistivity_times_mean_free_path_1e-16_ohm_m2": 14.4, "lowest_plasma_frequency_eV": 2.65, "highest_plasma_frequency_eV": 4.01, "resistivity_times_mean_free_path_along_best_axis_1e-16_ohm_m2": 9.68, "resistivity_times_mean_free_path_along_worst_axis_1e-16_ohm_m2": 24.5}, "structure": {"cell": {"a": 5.393, "b": 10.615, "c": 4.058}, "sites": [["Nb", "4g", 0.1732, 0.1402, 0], ["Ru", "2b", 0, 0, 0.5], ["Ru", "4g", 0.1854, 0.3908, 0], ["Ru", "4h", 0.0793, 0.75, 0.5], ["Ge", "2d", 0, 0.5, 0.5]], "relaxed_in": "r²SCAN", "starting_structure": "a calculated one from the Alexandria database"}, "ground_state": {"method": "r²SCAN", "program": "dft", "energy_above_hull_meV_per_atom": 0, "magnetic_order": "none"}, "notes_on_the_results": {"notes": ["The plasma frequency is 4.01 eV along c, 3.46 along a and 2.65 along b, with a root mean square of 3.42. On their own k-mesh, these sums have 0.66 states per eV and atom at the Fermi level.", "The resistivity times λ is 9.68 × 10⁻¹⁶ Ω m² along c, 15.7 along a and 24.5 along b, with a harmonic mean of 14.4."]}, "run_times": {"this_property": ["r²SCAN single point with band energies, 5 runs (16 atoms, 192 k-points): from 13 s (bands at 64 k-points) to 37 s (bands at 320 k-points) on 16 vCPUs (AMD EPYC), summing to 2.1 min.", "BoltzTraP2, band interpolation and Boltzmann transport, 3 runs (16 atoms): from 3 s (12 bands, 64 irreducible k-points) to 8 s (12 bands, 396 irreducible k-points) on 4 vCPUs (AMD EPYC), summing to 16 s.", "Together these used 35 vCPU-minutes."]}}